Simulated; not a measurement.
{"formula": "SrMg6Au4", "space_group": "P-6m2", "property": "orbital make-up of the electronic states", "method": {"name": "r²SCAN, with Löwdin's projections of the states", "program": "our DFT code", "known_error": "In our tests on 61 crystals, our DFT code and VASP agreed within 0.05 eV on a centre and 1 point on a share nine times in ten, but another choice of orbitals often changes a share by 10 to 60% of itself, and typically moves a centre by 0.1 eV, or by 0.3 for an early metal's d and 0.7 for a metal's p."}, "notes": ["Our DFT code projects the states on free atoms' orbitals, made orthogonal by Löwdin's method, and our own script averages over energy, so counts and shares are approximate.", "A shell's centre is the mean energy of the middle 80% of its filled states, over all its element's atoms, and its marks are the means around their 10% and 90% points. Its count includes its share of the bonds, so a formally empty shell has one too.", "Energies are from the Fermi level, and states are counted down to −12 eV. A shell may have gaps between its marks, so its centre is a mean and needn't be a level. Weight in a distant band can pull a mark far out, and the centre too.", "Densities of states are of both spins, and are converged to about 5%, except beside narrow peaks and in dips. Those at the Fermi level are averaged over about 0.1 eV, so beside a steep edge they take in its tail.", "The empty d shell of Sr is projected on for the shares, and not for the counts.", "The d shell of Sr is wide enough to take in part of the neighbours' states, so its weight at the Fermi level can be too high.", "These states are calculated without spin–orbit coupling, which would split Au 5d."], "caution": "Some of these results are doubtful; see the notes after them.", "structure": {"cell": {"a": 7.89, "c": 4.3}, "sites": [["Sr", "1a", 0, 0, 0], ["Mg", "3j", 0.5343, 0.4657, 0], ["Mg", "3k", 0.2021, 0.7979, 0.5], ["Au", "1c", "1/3", "2/3", 0], ["Au", "3k", 0.8013, 0.1987, 0.5]], "relaxed_in": "r²SCAN", "starting_structure": "a calculated one from the Alexandria database"}, "values": {"filled_shells": {"Au 5d": {"electrons_per_atom": 9.8, "centre_eV": -5.04, "lower_mark_eV": -5.7, "upper_mark_eV": -4.3}}, "states_at_the_fermi_level_per_eV_per_atom": 0.46, "mean_states_per_eV_per_atom_in_ranges_from_the_fermi_level": {"−1.5 to 0 eV": 0.32, "−0.3 to 0 eV": 0.41, "0 to 0.3 eV": 0.45, "0 to 1.5 eV": 0.35}, "shares_at_the_fermi_level_percent": {"Sr 4d": 19, "Au 5d": 4, "the rest": 77}, "states_at_the_fermi_level_per_eV_per_atom_of_its_element": {"Sr 4d": 0.95, "Au 5d": 0.051}}, "ground_state": {"method": "r²SCAN", "program": "our DFT code", "energy_above_hull_meV_per_atom": 5, "magnetic_order": "none"}, "notes_on_the_results": {"notes": ["Within 1.5 eV of the Fermi level the density of states, per eV and atom and averaged over about 0.1 eV, is highest (0.47) at +0.05 eV. Within 1.5 eV of the Fermi level it is lowest (0.24) at −1.20 eV.", "The rest of the states lies in shells that aren't named, such as most elements' outer s, or in no orbital, as between the atoms. At the Fermi level it is so large that the named shells are a poor description. Most metals' empty p shells aren't projected on, so their neighbours' counts and shares take in part of that weight."]}, "run_times": {"this_property": ["Our DFT code, r²SCAN single point with density of states, 2 runs (11 atoms, 200 k-points, 1,500-point k-mesh for the density of states): 23 s each on 16 vCPUs (AMD EPYC).", "Of these, the runs added for the analysis of the shells (methods run: r²SCAN) used 6.1 vCPU-minutes.", "Of these, the runs added for the analysis of the Fermi level (methods run: r²SCAN) used 6.1 vCPU-minutes.", "A calculation may also rest on runs that weren't added for it."]}}